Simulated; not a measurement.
{"formula": "Na4UMo4O16", "space_group": "I4_1/a", "property": "electric field gradients and quadrupole couplings", "method": {"name": "r²SCAN+U (U = 1 eV on uranium and 2.7 eV on Mo)", "program": "dft", "known_error": "In our tests on 74 crystals, none a known magnet or with a U, 83 quadrupole couplings lay typically 10% from the measured ones, but small ones can be far off, and in four salts with nearly degenerate d orbitals Fe's Mössbauer splittings were mostly 1.6 to 3 times too large."}, "notes": ["The gradients are for atoms at rest. Vzz is the tensor's principal value of largest size. A coupling is the size of eQVzz/h, for the isotope's tabulated quadrupole moment Q (Stone, IAEA, INDC(NDS)-0833, 2021). A site's number counts its element's sites in the structure's order.", "Spin–orbit coupling is left out, which can move the gradients at and beside U. In our tests it moved some heavy elements' by next to nothing, and Bi's in Bi₂Se₃ by over half.", "The remaining notes are on the crystal's structure and ground state.", "The ground state's moments on uranium are the spins alone, without the orbital moments that spin–orbit coupling brings. The real moments on uranium, and their order, may be quite different, or they may vanish.", "In our tests on UO₂, CeO₂ and CeF₃, the gap in r²SCAN+U was about 1 to 3 eV too narrow (against the measured gaps in Chen and Kaltsoyannis, J. Phys. Chem. C 126, 11426, 2022; Lukens et al., Chemical Science, 2023; and Itoh et al., Journal of Luminescence, 2009).", "With spin–orbit coupling a gap in r²SCAN+U is usually too narrow, so it needn't be nearer the real one than the gap without.", "r²SCAN+U can choose the wrong magnetic order, or give one to a crystal that really has none."], "caution": "The crystal's structure or ground state is in some doubt; see the notes after the results.", "values": {"sites": {"Na": {"Vzz_1e21_V_per_m2": 1.04, "asymmetry": 0.62, "isotope": "23Na", "quadrupole_coupling_size_MHz": 2.61, "highest_NQR_line_MHz": 1.38}, "U": {"Vzz_1e21_V_per_m2": null}, "Mo": {"Vzz_1e21_V_per_m2": 3.77, "asymmetry": 0.64, "isotope": "95Mo", "quadrupole_coupling_size_MHz": 2.0, "highest_NQR_line_MHz": 0.563}, "O1": {"Vzz_1e21_V_per_m2": -1.6, "asymmetry": 0.79, "isotope": "17O", "quadrupole_coupling_size_MHz": 0.989, "highest_NQR_line_MHz": 0.271}, "O2": {"Vzz_1e21_V_per_m2": 3.41, "asymmetry": 0.57, "isotope": "17O", "quadrupole_coupling_size_MHz": 2.11, "highest_NQR_line_MHz": 0.6}, "O3": {"Vzz_1e21_V_per_m2": 3.35, "asymmetry": 0.38, "isotope": "17O", "quadrupole_coupling_size_MHz": 2.07, "highest_NQR_line_MHz": 0.605}, "O4": {"Vzz_1e21_V_per_m2": -1.79, "asymmetry": 0.79, "isotope": "17O", "quadrupole_coupling_size_MHz": 1.11, "highest_NQR_line_MHz": 0.303}}}, "structure": {"origin_choice": 2, "cell": {"a": 11.353, "c": 11.748}, "sites": [["Na", "16f", 0.118, 0.0313, 0.3443], ["U", "4a", 0, 0.25, 0.125], ["Mo", "16f", 0.0909, 0.0683, 0.8678], ["O", "16f", 0.0407, 0.4065, 0.7971], ["O", "16f", 0.061, 0.3642, 0.2856], ["O", "16f", 0.0855, 0.4255, 0.0603], ["O", "16f", 0.179, 0.4569, 0.4793]], "relaxed_in": "r²SCAN+U (U = 1 eV on uranium and 2.7 eV on Mo)", "starting_structure": "a calculated one from the Materials Project"}, "ground_state": {"method": "r²SCAN+U", "program": "dft", "energy_above_hull_meV_per_atom": 0, "magnetic_order": "ferromagnetic", "kind_of_order_is_decided_in_this_method": false}, "notes_on_the_results": {"notes": ["In 10²¹ V/m², Vzz comes out as −28.0 (asymmetry 0.06) at U. That isn't given as a value, since the f shell may be partly filled, and this calculation can't be relied on for which of its orbitals are filled.", "The gradients are those of the magnetic state, whose order, uneven filling of the orbitals or slight distortion can give a site a gradient or an asymmetry that the structure's symmetry forbids. Where it makes a site's atoms differ, the largest is given. Vzz runs from +3.34 to +3.77 at Mo, from −1.60 to −1.54 at O1, from +3.27 to +3.41 at O2 and from +3.09 to +3.35 at O3. An NQR line leaves out the hyperfine field of that order, which would split it.", "The remaining notes are on the crystal's structure and ground state.", "The magnetic order is undecided, since the lowest states are too close to rank with confidence.", "An order of the f orbitals shifts atoms by up to 0.02 Å, which is averaged out in the structure that is given.", "The electrons with a U may settle in several states, and this is the lowest that a search found in this cell.", "The ground state's band edges weren't searched for again with spin–orbit coupling, so its gap with that may be too wide."]}, "run_times": {"this_property": ["r²SCAN+U single point with electric field gradients (50 atoms, 4×4×4 k-mesh, spin-polarised): 3.3 min on 16 vCPUs (AMD EPYC)."]}}